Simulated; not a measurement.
{"formula": "Ga3SiCN3", "space_group": "Pm", "property": "Raman spectrum", "method": {"name": "harmonic modes at Γ, from force constants, Born charges and Raman tensors by perturbation theory in r²SCAN, with Placzek's formula for a powder's areas at 532 nm and 300 K, off resonance", "program": "The DFT code, with our own scripts for the modes, their symmetries and their areas", "known_error": "In our tests on 40 insulators, half of 110 measured Raman lines were met within 1.4%, and nine in ten within 7%; the line of largest area was the one that is measured strongest in 8 of 10 crystals (whose spectra we took from memory), and no efficiency was set against a measured one."}, "notes": ["Strongest means of largest area. Widths aren't calculated, and a narrow line may stand taller.", "Only a few kinds of bond are examined in naming a mode's motion, so it may also stretch others.", "Stability away from Γ wasn't calculated.", "The remaining notes are on the crystal's structure and ground state.", "The gap in r²SCAN is typically 20 to 30% too narrow, by our tests."], "caution": "Some of these results are doubtful; see the notes after them.", "values": {"lines_allowed_by_symmetry": 21, "strongest_line_cm-1": 533, "strongest_line_percent_of_area": 13, "strongest_line_efficiency_1e-9_per_cm_per_sr": 22, "total_efficiency_1e-9_per_cm_per_sr": 170, "lines": [{"frequency_cm-1": 148, "symmetry": "A″", "area_percent_of_strongest": 16, "kinetic_energy_and_motion": "Ga 91%"}, {"frequency_cm-1": 163, "symmetry": "A′", "area_percent_of_strongest": 11, "kinetic_energy_and_motion": "Ga 80%"}, {"frequency_cm-1": 163, "symmetry": "A″", "area_percent_of_strongest": 9, "kinetic_energy_and_motion": "Ga 80%"}, {"frequency_cm-1": 205, "symmetry": "A′", "area_percent_of_strongest": 9, "kinetic_energy_and_motion": "Ga 90%"}, {"frequency_cm-1": 262, "symmetry": "A′", "area_percent_of_strongest": 3, "kinetic_energy_and_motion": "Ga 89%"}, {"frequency_cm-1": 263, "symmetry": "A″", "area_percent_of_strongest": 5, "kinetic_energy_and_motion": "Si 52%, Ga 29%, C 19%"}, {"frequency_cm-1": 314, "symmetry": "A′", "area_percent_of_strongest": 32, "kinetic_energy_and_motion": "Ga 98%"}, {"frequency_cm-1": 417, "symmetry": "A′", "area_percent_of_strongest": 27, "kinetic_energy_and_motion": "Si 42%, Ga 34%, N 18%"}, {"frequency_cm-1": 429, "symmetry": "A′", "area_percent_of_strongest": 39, "kinetic_energy_and_motion": "Si 39%, Ga 37%, N 18%"}, {"frequency_cm-1": 533, "symmetry": "A″", "area_percent_of_strongest": 100, "kinetic_energy_and_motion": "N 91%"}, {"frequency_cm-1": 547, "symmetry": "A′", "area_percent_of_strongest": 49, "kinetic_energy_and_motion": "N 84%"}, {"frequency_cm-1": 551, "symmetry": "A″", "area_percent_of_strongest": 37, "kinetic_energy_and_motion": "N 87%"}, {"frequency_cm-1": 566, "symmetry": "A′", "area_percent_of_strongest": 58, "kinetic_energy_and_motion": "N 85%"}, {"frequency_cm-1": 616, "symmetry": "A″", "area_percent_of_strongest": 46, "kinetic_energy_and_motion": "N 89%"}, {"frequency_cm-1": 638, "symmetry": "A′", "area_percent_of_strongest": 21, "kinetic_energy_and_motion": "N 74%, C 18%"}, {"frequency_cm-1": 676, "symmetry": "A′", "area_percent_of_strongest": 71, "kinetic_energy_and_motion": "N 62%, C 28%"}, {"frequency_cm-1": 707, "symmetry": "A′", "area_percent_of_strongest": 93, "kinetic_energy_and_motion": "N 62%, C 25%"}, {"frequency_cm-1": 748, "symmetry": "A′", "area_percent_of_strongest": 13, "kinetic_energy_and_motion": "N 48%, Si 35%, C 17%; stretches Si–N"}, {"frequency_cm-1": 778, "symmetry": "A′", "area_percent_of_strongest": 57, "kinetic_energy_and_motion": "N 67%, C 24%; stretches Si–N"}, {"frequency_cm-1": 791, "symmetry": "A′", "area_percent_of_strongest": 79, "kinetic_energy_and_motion": "C 57%, N 37%"}, {"frequency_cm-1": 796, "symmetry": "A″", "area_percent_of_strongest": 12, "kinetic_energy_and_motion": "C 73%, Si 27%; stretches Si–C"}], "optical_modes_by_where_symmetry_allows_them": {"Raman and infrared": "14A′ + 7A″"}, "mean_electronic_permittivity": 5.62}, "structure": {"cell": {"a": 5.141, "b": 3.145, "c": 5.457, "beta": 90.33}, "sites": [["Ga", "1a", 0, 0, 0], ["Ga", "1a", 0.4956, 0, 0.6673], ["Ga", "1b", 0.4999, 0.5, 0.1746], ["Si", "1b", 0.9971, 0.5, 0.5007], ["C", "1a", 0.8829, 0, 0.6503], ["N", "1a", 0.3805, 0, 0.0061], ["N", "1b", 0.3446, 0.5, 0.5006], ["N", "1b", 0.8839, 0.5, 0.1908]], "relaxed_in": "r²SCAN", "starting_structure": "a calculated one from the Open Quantum Materials Database"}, "ground_state": {"method": "r²SCAN", "program": "dft", "energy_above_hull_meV_per_atom": 52, "magnetic_order": "none"}, "notes_on_the_results": {"notes": ["The line at 707 cm⁻¹ is 93% as strong as the strongest, so a small error could make them change places.", "In the vibration at 533 cm⁻¹, with the largest move of an atom taken as 0.1 Å, the first-order changes of length include −0.09 to +0.09 Å for Ga–N (1.92 to 1.98 Å long, and changing most at 1.97).", "For the three strongest lines, the sites with at least 15% of the kinetic energy are: N2 (53%) and N3 (38%) in the A″ line at 533 cm⁻¹; N2 (32%), N1 (27%) and C (25%) in the A′ line at 707 cm⁻¹; C (57%) and N3 (33%) in the A′ line at 791 cm⁻¹. An element's sites are numbered in the structure's order.", "Polar modes are given at their transverse frequencies, with only the Raman area that is scattered within about 15 cm⁻¹ of those. Their longitudinal and oblique waves scatter at other frequencies, up to 894 cm⁻¹, and are left out of the lines, the total and the shares."]}, "run_times": {"this_property": ["r²SCAN DFPT Γ-point phonons, permittivity and Born charges with their ground state (8 atoms, 90 k-points, further k-points of its own for the field's response): 92 s on 4 vCPUs (Intel Xeon Platinum 8175M).", "r²SCAN DFPT Raman tensors and χ⁽²⁾ with their ground state (8 atoms, 45 k-points, 462-point k-mesh for the density and further k-points of its own for the field's response): 95 s on 16 vCPUs (AMD EPYC).", "Together these used 31 vCPU-minutes."]}}